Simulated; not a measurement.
{"formula": "Mn2IrS4", "space_group": "P4_122", "property": "orbital make-up of the electronic states", "method": {"name": "r²SCAN, with Löwdin's projections of the states", "program": "our DFT code", "known_error": "In our tests on 61 crystals, our DFT code and VASP agreed within 0.05 eV on a centre and 1 point on a share nine times in ten, but another choice of orbitals often changes a share by 10 to 60% of itself, and typically moves a centre by 0.1 eV, or by 0.3 for an early metal's d and 0.7 for a metal's p."}, "notes": ["Our DFT code projects the states on free atoms' orbitals, made orthogonal by Löwdin's method, and our own script averages over energy, so counts and shares are approximate.", "A shell's centre is the mean energy of the middle 80% of its filled states, over all its element's atoms, and its marks are the means around their 10% and 90% points. Its count includes its share of the bonds, so a formally empty shell has one too.", "Energies are from the valence-band top, and states are counted down to −12 eV, or −17 for S 3p. A shell may have gaps between its marks, so its centre is a mean and needn't be a level. Weight in a distant band can pull a mark far out, and the centre too.", "The shares of the highest filled and the lowest empty state are means over any states that are degenerate with them. Those within 0.3 eV can differ, since a flatter band nearby can outweigh that state.", "The rest of the states lies in shells that aren't named, such as most elements' outer s, or in no orbital, as between the atoms. Most metals' empty p shells aren't projected on, so their neighbours' counts and shares take in part of that weight.", "These states are calculated without spin–orbit coupling, which would split Ir 5d.", "The remaining notes are on the crystal's structure and ground state.", "r²SCAN can choose the wrong magnetic order, or give one to a crystal that really has none."], "caution": "The crystal's structure or ground state is in some doubt; see the notes after the results.", "structure": {"cell": {"a": 7.18, "c": 9.991}, "sites": [["Mn", "4a", 0, 0.2452, 0], ["Mn", "4c", 0.2583, 0.2583, 0.375], ["Ir", "4b", 0.5, 0.2465, 0], ["S", "8d", 0.0168, 0.2587, 0.7582], ["S", "8d", 0.2589, 0.4725, 0.9867]], "relaxed_in": "r²SCAN", "starting_structure": "a calculated one from the Alexandria database"}, "values": {"filled_shells": {"Mn 3d": {"electrons_per_atom": 5.3, "centre_eV": -3.18, "lower_mark_eV": -4.9, "upper_mark_eV": -1.3}, "Ir 5d": {"electrons_per_atom": 7.5, "centre_eV": -2.89, "lower_mark_eV": -5.8, "upper_mark_eV": -0.7}, "S 3p": {"electrons_per_atom": 4.7, "centre_eV": -3.85, "lower_mark_eV": -6.1, "upper_mark_eV": -1.1}}, "shares_within_0.3_eV_of_the_valence_band_top_percent": {"S 3p": 49, "Mn 3d": 26, "Ir 5d": 20, "the rest": 5}, "shares_within_0.3_eV_of_the_conduction_band_bottom_percent": {"S 3p": 49, "Mn 3d": 34, "Ir 5d": 10, "the rest": 7}, "shares_of_the_highest_filled_state_percent": {"S 3p": 48, "Ir 5d": 38, "Mn 3d": 11, "the rest": 3}, "shares_of_the_lowest_empty_state_percent": {"S 3p": 42, "Mn 3d": 34, "Ir 5d": 13, "the rest": 11}}, "ground_state": {"method": "r²SCAN", "program": "our DFT code", "energy_above_hull_meV_per_atom": 55, "magnetic_order": "antiferromagnetic", "kind_of_order_is_decided_in_this_method": false}, "notes_on_the_results": {"notes": ["The remaining notes are on the crystal's structure and ground state.", "The magnetic order is undecided, since the lowest states are too close to rank with confidence.", "In its magnetic order, a distortion shifts atoms by up to 0.09 Å, which is averaged out in the structure that is given.", "The ground state's band edges weren't searched for again with spin–orbit coupling, so its gap with that may be too wide.", "Calculated moments can open a gap as narrow as this crystal's in one that is really a metal, as r²SCAN's do in TaSe₂, though a real gap may also be wider."]}, "run_times": {"this_property": ["Our DFT code, r²SCAN single point with density of states (56 atoms, 3×3×3 k-mesh, 6×6×6 k-mesh for the density of states, spin-polarised): 20 min on 16 vCPUs (AMD EPYC)."]}}